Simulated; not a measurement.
{"formula": "MnIrSn", "space_group": "F-43m", "property": "relaxed structure and ground state", "method": {"name": "BEEF-vdW", "program": "VASP 6.6.1", "in_general": "The crystal is relaxed with density functional theory in VASP, a plane-wave PAW code, using BEEF-vdW, a nonlocal van der Waals functional that was trained on molecules, solids and surfaces, with spin. DFT starts from a learned potential's guess (PET-MAD or PET-OMat) where that lies near the starting structure, and from the starting structure too where the guess goes far. A few collinear magnetic orders are tried wherever a moment survives, and the relaxation keeps the starting symmetry unless such an order lowers it. All this is at 0 K, for perfectly ordered crystals, without zero-point energy, spin–orbit coupling or a Hubbard U. VASP gives the energies, forces and stresses, and our own optimiser moves the atoms and the cell, with the stress corrected for the finite cutoff."}, "caution": "Some of these results are doubtful; see the notes after them.", "values": {"volume_Å3_per_atom": 19.85, "density_g_per_cm3": 10.2, "formation_energy_eV_per_atom": -0.154, "band_gap_eV": 0.0, "magnetic_order": "antiferromagnetic", "net_spin_moment_μB_per_formula_unit": 0.0, "largest_atomic_spin_moment_μB": 3.72}, "structure": {"cell": {"a": 6.199}, "sites": [["Mn", "4a", 0, 0, 0], ["Ir", "4c", 0.25, 0.25, 0.25], ["Sn", "4b", 0.5, 0.5, 0.5]], "relaxed_in": "BEEF-vdW", "starting_structure": "a calculated one from the Open Quantum Materials Database", "before_relaxation": {"space_group": "F-43m", "cell": {"a": 6.149}, "sites": [["Mn", "4a", 0, 0, 0], ["Ir", "4c", 0.25, 0.25, 0.25], ["Sn", "4b", 0.5, 0.5, 0.5]]}}, "notes_on_the_results": {"notes": ["Relaxed MnIrSn: space group F-43m, 3 atoms in the primitive cell, 19.85 Å³ per atom, 10.20 g/cm³", "Neighbours: Mn has 4 Ir at 2.68 Å and 6 Sn at 3.10 Å. Ir has 4 Sn at 2.68 Å and 4 Mn at 2.68 Å. Sn has 4 Ir at 2.68 Å and 6 Mn at 3.10 Å.", "Formation energy: −0.154 eV per atom, from α-Mn (space group I-43m, taken as ferrimagnetic, unlike the real metal), fcc Ir (space group Fm-3m) and grey Sn (space group Fd-3m).", "Magnetism: antiferromagnetic, with no net moment. Spins are opposed in half of the Mn–Mn pairs at 4.38 Å and in all at 6.20 Å. The spins form alternating (111) layers, 3.6 Å apart. The moments within atomic spheres, whose radii are about 0.4 of each atom's shortest bond and so grow with it, are Mn ±3.72, Ir ±0.05 μB.", "This is the lowest state found from five collinear starts. On the structure relaxed from parallel spins, rougher runs with fewer k-points give the states these energies in meV per Mn, by the share of Mn–Mn pairs that are opposed: 2/3 at 4.39 Å and none at 6.21 Å, −147; this order (half at 4.39 Å and all at 6.21 Å), −142; 2/3 at 4.39 Å and 1/3 at 6.21 Å, −141; 7/12 at 4.39 Å and half at 6.21 Å, −123; parallel, 0. With each relaxed and with the full k-points, this state lies 148 meV per Mn below parallel spins. The order that is lowest in the list ends 8.8 meV per Mn above this one.", "This order shifts atoms by up to 0.04 Å, which is averaged out in the structure above.", "Band gap (BEEF-vdW): none, so it is a metal. The density of states at the Fermi level, averaged over about 0.1 eV, is 0.54 per eV per atom."]}, "run_times": {"this_calculation": ["The learned potential PET-OMat, first guess at the structure, which DFT may not use (3 atoms): 10 s on 4 vCPUs (AMD EPYC).", "VASP, BEEF-vdW single point, 12 runs (spin-polarised): from 24 s (3 atoms, 5×5×5 k-mesh, light settings) to 4.9 min (12 atoms, 128 k-points, light settings) on 16 vCPUs, summing to 24 min.", "The learned potential PET-OMat, finite-difference Hessian to precondition DFT's relaxation, 4 runs: from 10 s (3 atoms) to 12 s (6 atoms) on 4 vCPUs (AMD EPYC), summing to 44 s.", "VASP, BEEF-vdW relaxation, 4 runs (spin-polarised): from 90 s (3 atoms, 7×7×7 k-mesh, 3 steps) to 5.2 min (6 atoms, 150 k-points, 4 steps) on 16 vCPUs, summing to 16 min.", "VASP, BEEF-vdW single point with band energies (6 atoms, 500 k-points, bands at 98 k-points, spin-polarised): 5.7 min on 16 vCPUs (AMD EPYC).", "Together these used 12 vCPU-hours."]}}